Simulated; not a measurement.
{"formula": "La2Pt4AuSb3", "space_group": "P-4m2", "property": "electric field gradients and quadrupole couplings", "method": {"name": "r²SCAN", "program": "dft", "known_error": "These runs use's own PAW data, which differ from the ground state's."}, "notes": ["The gradients are for atoms at rest. Vzz is the tensor's principal value of largest size. A coupling is the size of eQVzz/h, for the isotope's tabulated quadrupole moment Q (Stone, IAEA, INDC(NDS)-0833, 2021). A site's number counts its element's sites in the structure's order.", "Spin–orbit coupling is left out, which can move the gradients at and beside Pt, Au and Sb. In our tests it moved some heavy elements' by next to nothing, and Bi's in Bi₂Se₃ by over half."], "caution": "Some of these results are doubtful; see the notes after them.", "structure": {"cell": {"a": 4.64, "c": 10.428}, "sites": [["La", "2g", 0, 0.5, 0.247], ["Pt", "1a", 0, 0, 0], ["Pt", "1b", 0.5, 0.5, 0], ["Pt", "2g", 0, 0.5, 0.6269], ["Au", "1c", 0.5, 0.5, 0.5], ["Sb", "1d", 0, 0, 0.5], ["Sb", "2g", 0, 0.5, 0.8723]], "relaxed_in": "r²SCAN", "starting_structure": "a calculated one from the Alexandria database"}, "values": {"sites": {"La": {"Vzz_1e21_V_per_m2": -1.09, "asymmetry": 0.41, "isotope": "139La", "quadrupole_coupling_size_MHz": 5.44, "highest_NQR_line_MHz": 1.15}, "Pt1": {"Vzz_1e21_V_per_m2": -6.45, "asymmetry": 0.0}, "Pt2": {"Vzz_1e21_V_per_m2": -5.89, "asymmetry": 0.0}, "Pt3": {"Vzz_1e21_V_per_m2": -7.08, "asymmetry": 0.94}, "Au": {"Vzz_1e21_V_per_m2": 12.9, "asymmetry": 0.0, "Vzz_axis": "along c", "isotope": "197Au", "quadrupole_coupling_size_MHz": 170, "highest_NQR_line_MHz": 85.0}, "Sb1": {"Vzz_1e21_V_per_m2": -6.21, "asymmetry": 0.0, "isotope": "121Sb", "quadrupole_coupling_size_MHz": 81.6, "highest_NQR_line_MHz": 24.5}, "Sb2": {"Vzz_1e21_V_per_m2": 1.88, "asymmetry": 0.9, "isotope": "121Sb", "quadrupole_coupling_size_MHz": 24.7, "highest_NQR_line_MHz": 6.65}}}, "ground_state": {"method": "r²SCAN", "program": "dft", "energy_above_hull_meV_per_atom": 29, "magnetic_order": "none"}, "notes_on_the_results": {"notes": ["By Löwdin's projections in the DFT code, Au's d orbitals hold 9.70 electrons, and dxy + dx²−y² − (dxz + dyz)/2 − dz² is −0.01, with z along the axis of Vzz. These counts move charge from anions to cations, so they compare only between sites with like neighbours, and to about 0.03 electron. A positive imbalance makes Vzz more positive, but uneven p orbitals, which aren't counted, often outweigh it.", "The gradient at Pt1, Pt2 and Pt3 is what is left of large parts that cancel.", "The gradient at Au is less sure than the known error says. Those of linear gold(I) were 11 to 38% too small, and those of square-planar gold(III) up to 1.9 mm/s off, most of all where the measured one is near zero.", "At La, Pt1, Pt2, Pt3, Sb1 and Sb2, a coarser mesh of k-points may change the gradient by up to a quarter, or by 0.04 × 10²¹ V/m² where it is small.", "We haven't compared a gradient at Pt1, Pt2 and Pt3 with measurement, so the known error doesn't cover it.", "Where the asymmetry is near 1, Vzz's sign and axis say little."]}, "run_times": {"this_property": ["r²SCAN single point with electric field gradients (10 atoms, 1,800 k-points): 1.7 min on 4 vCPUs (Intel Xeon).", "r²SCAN single point with electric field gradients on a coarser k-mesh as a check (10 atoms, 784 k-points): 89 s on 4 vCPUs (Intel Xeon).", "r²SCAN single point (10 atoms, 384 k-points): 58 s on 4 vCPUs (AMD EPYC).", "Together these used 17 vCPU-minutes."]}}